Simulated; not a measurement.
{"formula": "CsThSe2F", "space_group": "P2_1/m", "property": "band gap", "method": {"name": "HSE06, without phonons or spin–orbit coupling, but for the values that name the coupling", "program": "dft", "known_error": "In our tests on 150 semiconductors to which it gave 1 to 4 eV, HSE06 missed the measured gap by 0.3 eV on average, and was up to about 1 eV too narrow in ionic ones."}, "notes": ["The change that spin–orbit coupling makes to the gap is from HSE06 made self-consistent with it.", "In our tests on 16 gaps under 4 eV, HSE06 with the coupling was 0.2 eV narrower than measured on average, and it can be 1 eV narrower in an ionic crystal."], "values": {"band_gap_eV": 3.35, "gap_type": "direct", "valence_top_at": "Γ", "conduction_bottom_at": "Γ", "least_direct_gap_eV": 3.35, "band_gap_with_spin_orbit_eV": 3.27, "least_direct_gap_with_spin_orbit_eV": 3.27}, "structure": {"cell": {"a": 8.247, "b": 4.358, "c": 9.701, "beta": 107.55}, "sites": [["Cs", "2e", 0.2051, 0.25, 0.306], ["Th", "2e", 0.3155, 0.25, 0.8222], ["Se", "2e", 0.6772, 0.25, 0.3692], ["Se", "2e", 0.6879, 0.25, 0.9686], ["F", "2e", 0.0417, 0.25, 0.7675]], "relaxed_in": "r²SCAN+rVV10", "starting_structure": "a calculated one from the Alexandria database"}, "ground_state": {"method": "r²SCAN+rVV10", "program": "dft", "energy_above_hull_meV_per_atom": 27, "band_gap_eV": 2.94, "band_gap_with_spin_orbit_eV": 2.87, "magnetic_order": "none"}, "run_times": {"this_property": ["HSE06 single point with band energies (10 atoms, 36 k-points, bands at 8 k-points): 28 s on 16 vCPUs (AMD EPYC).", "HSE06 single point (10 atoms, 12 k-points): 9 s on 16 vCPUs (AMD EPYC).", "HSE06+SOC single point (10 atoms, 12 k-points): 50 s on 16 vCPUs (AMD EPYC).", "Together these used 23 vCPU-minutes."]}}